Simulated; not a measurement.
{"formula": "Y3Al5O12", "space_group": "Ia-3d", "property": "sound speeds, the Debye temperature, and rough estimates of the thermal conductivity", "method": {"name": "Christoffel's equation for sound, starting from the crystal as relaxed in vdW-DF-cx", "program": "VASP 6.6.1", "run_in": "vdW-DF-cx", "by_quantity": ["Debye temperature, longitudinal speed of sound, transverse speed of sound: vdW-DF-cx, from the elastic constants"], "in_general": "The elastic constants, from strained cells in the ground state's own method, give the speeds and the Debye temperature. Cahill's model gives the conductivity of a glass, and Slack's formula a rough one for the crystal, with no scattering calculated and the anharmonicity guessed from Poisson's ratio. In our test on 51 measured crystals, with r²SCAN's elastic constants, Slack's was typically off by a factor of 2.6, either way. The ground state's own program gives the stresses. Our own scripts fit the elastic constants to them, and apply the published formulas."}, "values": {"longitudinal_sound_speed_of_a_polycrystal_in_km/s": 8.45, "shear_sound_speed_of_a_polycrystal_in_km/s": 4.88, "Debye_mean_of_the_sound_speeds_in_km/s": 5.42, "highest_sound_speed_in_any_direction_in_km/s": 8.46, "lowest_sound_speed_in_any_direction_in_km/s": 4.87, "acoustic_impedance_of_a_polycrystal_in_MRayl": 38.4, "Debye_temperature_from_the_elastic_constants_in_K": 728, "least_lattice_thermal_conductivity_at_300_K_by_Cahill's_model_in_W/(m_K)": 1.5, "lattice_thermal_conductivity_at_300_K_by_Slack's_formula_in_W/(m_K)": 6.5}, "structure": {"cell": {"a": 12.014}, "sites": [["Y", "24c", 0.125, 0, 0.25], ["Al", "16a", 0, 0, 0], ["Al", "24d", 0.375, 0, 0.25], ["O", "96h", 0.0303, 0.0516, 0.6489]], "relaxed_in": "vdW-DF-cx", "starting_structure": "a measured one from the Crystallography Open Database"}, "notes_on_the_results": {"notes": ["Sound, from the elastic constants by VASP's vdW-DF-cx: in a polycrystal 8.45 km/s lengthwise and 4.88 in shear, from a bulk modulus of 180 GPa, a shear modulus of 108 GPa and a density of 4.55 g/cm³. Its acoustic impedance is 38.4 MRayl.", "The three waves' speeds in km/s are 8.46, 4.87 and 4.87 along a. Over all directions they range from 4.87 to 8.46.", "Debye temperature: 728 K, from a mean speed of 5.42 km/s, which is over the single crystal's directions and weights the slowest waves most.", "Cahill's model gives 1.50 W/(m K) at 300 K for the conductivity that its lattice would have as a glass, which is roughly the least that it could have.", "Slack's formula gives 6.5 W/(m K) at 300 K, for 80 atoms in the primitive cell and a Grüneisen parameter of 1.50, which is only guessed from Poisson's ratio, 0.25. No scattering of phonons was calculated."]}, "run_times": {"this_calculation": ["The learned potential PET-OMat, finite-difference Hessian to precondition DFT's relaxation, 2 runs (80 atoms): 19 s each on 4 vCPUs (AMD EPYC).", "VASP, vdW-DF-cx relaxation in a fixed cell for the elastic constants, 2 runs (80 atoms, 3×3×3 k-mesh): 2.4 h (10 steps) and 4.6 h (11 steps) on 32 vCPUs (AMD EPYC).", "Together these used 224 vCPU-hours."]}}